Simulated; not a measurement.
{"material": "amorphous SiO₂/largely crystalline HfO₂ with an oxide layer of 75% P and 25% Nb", "family": "dipole layers between amorphous silica and largely crystalline hafnia", "design": {"dopant": "Nb", "codopant": "P", "share": 75}, "added_cations_1e14_per_cm2": {"Nb": 1.81, "P": 5.44}, "method": "Learned potentials made this structure. NEP89 quenched the two films, and PET-MAD relaxed them, and then, with every mass set to 25 u, melted the middle of the stack at 5000 K, held it at 3200 K for 4.5 ps, cooled it to 1400 K in 9 ps and then to 100 K, and relaxed it. r²SCAN in our DFT code at 500 eV (PAW, Γ point, dipole correction) then relaxed it for up to 12 steps, towards 0.12 eV/Å. Atoms tagged 0 stayed where the potentials put them, and those tagged 2 moved as one body. The undoped stacks' and crystalline oxides' values were calculated beforehand in our DFT code, with the same PAW files. A threshold shift is the vacuum step of a blank, which is the same stack with a layer of HfO₂, less this stack's. Each film's order is measured by the strongest Bragg peak of its outermost 12 cations, which is 1 in a perfect crystal. With only that many atoms, even a glass has a sizeable peak by chance. They are mostly atoms that are held during the melt, so either film can be less ordered nearer the layer. A cell counts only if a chain of bonds to oxygen joins the silica to the hafnia. By our own rule, a bond is within 1.25 times the sum of two covalent radii, or 3.1 Å for Ag, Cd, Hg, Tl, Pb, Bi and Po. This test wasn't applied to the blank's cells, or to those of the check against measurements. In trials with P alone, no chain of bonds joined the silica to the hafnia in 3 of 16 cells. The shift of such a cell is that of two separate faces with the oxide between them, and not of a bonded gate stack.", "check_against_measurements": {"summary": "This method missed its check against measured shifts twice. At first, against the stack with no layer, only three of La, Al, Y, Mg and Sc had the right sign, where four were asked. The blank was brought in after that, and Ti, Ta, Sr and three lanthanides were tried, the last with Y standing in for them in the melt. Differences between layers were then 0.32 V off (root mean square), where 0.25 was allowed and predicting no change gives 0.44. Against the blank, ten of the 11 shifts were too negative, and two of the three measured as positive weren't reproduced. The most negative shift was about twice the largest reported for it, and for the four new elements with negative measured shifts, differences were no better than predicting none. So the check supports a large change's direction, and not its size. Most measured doses are unknown, and two values are inferred from abstracts. The other elements, and the gap, thickness and energy, are unchecked.", "properties": {"threshold shift": {"bar": "missed, with differences between layers 0.32 V off, where 0.25 was allowed and predicting no change gives 0.44, and two of three measured positive shifts not reproduced", "least_change_taken_as_resolved": "0.75 V"}}}, "limits": "There is no silicon channel, gate metal or fixed charge, and the layer was put at the interface by hand. The potentials have no explicit long-range electrostatics. PET-MAD's energies favour large dipoles more than r²SCAN's do, so it probably exaggerates differences between layers. The slab's free faces can set its gap. The melt's height is fixed by an assumed volume for each oxide, which the added thickness mostly repeats.", "zero_of_the_shifts": "The blank only adds HfO₂ to HfO₂, which should shift nothing, yet its vacuum step lies 0.26 ± 0.05 V from that of the stack with no layer, for an unknown cause. So the zero of these shifts is unsure by about that much, and those from the blank were mostly more negative than the measured ones.", "cells": 114, "threshold_shift_V": {"mean": -0.595, "standard_error": 0.086}, "added_thickness_angstrom": {"mean": 3.731, "standard_error": 0.028}, "slab_gap_r2SCAN_plus_HSE06_opening_eV": {"mean": 4.156, "standard_error": 0.062}, "energy_per_cation_from_crystalline_oxide_eV": {"mean": -0.531, "standard_error": 0.031}, "single_cells_shifts_V": [-0.07, -1.88, -0.73, 1.04, -1.02, -0.05, -2.02, -0.09, -1.02, -0.85, -1.32, -0.94, -0.99, -0.62, -1.44, -1.08, 0.26, -1.58, -0.2, -0.92, -0.66, -1.79, -0.22, -1.56, 0.18, 0.27, 0.07, -2.41, -0.72, -0.62, -1.44, 0.92, -0.64, 0.15, -0.07, -1.04, 0.19, -0.54, -1.17, -1.67, -2.26, 1.84, -0.17, -0.41, -0.92, -0.61, -1.48, -1.07, -1.09, -0.26, 1.12, -1.36, 0.1, -0.89, -0.22, -0.28, -1.37, -1.02, 0.18, -1.9, -0.09, 0.72, 0.54, -0.12, 0.05, 0.76, -1.57, -1.87, -1.44, -0.5, -0.18, 0.12, -1.18, -0.26, -1.68, -0.96, -2.04, 1.06, -2.35, -0.13, -0.78, -1.46, 0.59, -2.02, -0.64, -1.18, -1.55, -1.14, -0.57, -1.01, -1.04, -0.57, 1.01, 0.16, -1.28, 1.0, -0.14, 0.59, -1.74, -1.7, -0.03, 0.18, -1.93, 0.54, -1.74, -0.41, -0.12, -0.68, -0.21, -0.51, 0.74, 0.92, -1.33, 1.7], "report": "Means over 114 cells, each ± its standard error. Learned potentials melted, quenched and relaxed them, and r²SCAN relaxed their middles further.\nLeft out: 9 because no chain of bonds joined the silica to the hafnia; 4 because the gap was under 0.2 eV; 1 because an atom of the melt reached an outer face.\nThreshold shift from the blank: −0.59 ± 0.09 V. Single cells scatter by 0.91 V, with quartiles of −1.31, −0.63 and −0.04 V.\nThat is a dipole of −0.22 ± 0.03 D for each added cation, counted positive where the hafnia's side is positive.\nFrom the stack with no layer, the shift would be −0.32 ± 0.09 V. The check against measurements didn't settle which zero is better.\nFormal ionic charges on the same atoms, with no electronic screening, would give −1.59 ± 0.35 V from the blank.\nIn 3 of the cells, HSE06 at fixed atoms moves the shift by −0.06 ± 0.03 V. That isn't included.\nNo measured shift was compared for Nb.\nNo measured shift was compared for P.\nNb: effective coordination number 4.5, with Nb–O bonds of 1.91 Å. Of its oxygens, 15% also bind Si and 47% Hf. Its depths have a standard deviation of 1.9 Å.\nP: effective coordination number 3.9, with P–O bonds of 1.54 Å. Of its oxygens, 17% also bind Si and 57% Hf. Its depths have a standard deviation of 1.9 Å.\nAgainst the stack with no layer, Si–O–Si bridges change by +1.2 ± 0.2 a cell, and oxygens on just one Si by −2.3 ± 0.3. Against the blank, whose HfO₂ itself opens about two bridges, they change by +3.2 ± 0.2 and −6.2 ± 0.3.\nIn 30 of the 114 cells in the mean, cutting 3 bonds or fewer would part the two films. The other 84 have a mean shift of −0.62 ± 0.10 V.\nThe outermost cations' strongest Bragg peak has a median of 1.00 in the hafnia and 0.57 in the silica.\nThickness added to the stack with no layer: +3.73 ± 0.03 Å. The melt was held 3.62 Å taller, by an assumed 49.9 Å³ for each added cation with its oxygen, so this thickness mostly repeats an input.\nGap of the whole slab: 4.16 ± 0.06 eV, against 5.08 in the blank. It is r²SCAN's mean of 3.06 eV, plus the 1.09 eV that HSE06 adds in 3 of the cells.\nIn r²SCAN the highest filled state lies 95% on O, with 35% in the two unmelted outer layers. In r²SCAN the lowest empty state lies 60% on Nb, 33% on O, 5% on Hf, with 3% in the two unmelted outer layers. A state's shares are as our DFT code divides it among the atoms, and another division would give other shares.\nEnergy to take in a cation from Nb₂O₅ (space group 15, relaxed in r²SCAN in VASP) and P₂O₅ (space group 62, relaxed in r²SCAN in VASP): −0.53 ± 0.03 eV. It includes what the fast quench leaves in the glass.\nIn trials with P alone, no chain of bonds joined the silica to the hafnia in 3 of 16 cells. The shift of such a cell is that of two separate faces with the oxide between them, and not of a bonded gate stack.\nr²SCAN's root mean square force on the melted atoms was 0.24 eV/Å before it relaxed them. The largest force left in a cell has a median of 0.11 eV/Å, and is at most 3.03.", "run_times": ["melt and quench of 2 cells with the learned potential PET-MAD, 64 runs (172 atoms): 2,128 to 6,033 s each on 4 vCPUs (AMD EPYC, Intel Xeon).", "r²SCAN relaxation in our DFT code, 127 runs (172 atoms): 105 to 955 s each on 16 vCPUs (AMD EPYC, Intel Xeon).", "HSE06 single point in our DFT code, 3 runs (172 atoms): 422 to 523 s each on 16 vCPUs (AMD EPYC, Intel Xeon)."]}